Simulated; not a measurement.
{"formula": "PdAg4Au", "space_group": "C2/m", "property": "orbital make-up of the electronic states", "method": {"name": "r²SCAN, with Löwdin's projections of the states", "program": "our DFT code", "known_error": "In our tests on 61 crystals, our DFT code and VASP agreed within 0.05 eV on a centre and 1 point on a share nine times in ten, but another choice of orbitals often changes a share by 10 to 60% of itself, and typically moves a centre by 0.1 eV, or by 0.3 for an early metal's d and 0.7 for a metal's p."}, "notes": ["Our DFT code projects the states on free atoms' orbitals, made orthogonal by Löwdin's method, and our own script averages over energy, so counts and shares are approximate.", "A shell's centre is the mean energy of the middle 80% of its filled states, over all its element's atoms, and its marks are the means around their 10% and 90% points. Its count includes its share of the bonds, so a formally empty shell has one too.", "Energies are from the Fermi level, and states are counted down to −12 eV. A shell may have gaps between its marks, so its centre is a mean and needn't be a level. Weight in a distant band can pull a mark far out, and the centre too.", "Densities of states are of both spins, and are converged to about 5%, except beside narrow peaks and in dips. Those at the Fermi level are averaged over about 0.1 eV, so beside a steep edge they take in its tail.", "These states are calculated without spin–orbit coupling, which would split Au 5d."], "caution": "Some of these results are doubtful; see the notes after them.", "structure": {"cell": {"a": 9.056, "b": 4.098, "c": 5.729, "beta": 107.83}, "sites": [["Pd", "2a", 0, 0, 0], ["Ag", "4i", 0.3333, 0, 0.164], ["Ag", "4i", 0.335, 0, 0.6702], ["Au", "2c", 0, 0, 0.5]], "relaxed_in": "r²SCAN", "starting_structure": "a calculated one from the Alexandria database"}, "values": {"filled_shells": {"Pd 4d": {"electrons_per_atom": 9.6, "centre_eV": -2.14, "lower_mark_eV": -4.7, "upper_mark_eV": -1.3}, "Ag 4d": {"electrons_per_atom": 9.9, "centre_eV": -4.6, "lower_mark_eV": -6.0, "upper_mark_eV": -2.9}, "Au 5d": {"electrons_per_atom": 9.8, "centre_eV": -4.26, "lower_mark_eV": -6.0, "upper_mark_eV": -2.5}}, "states_at_the_fermi_level_per_eV_per_atom": 0.25, "mean_states_per_eV_per_atom_in_ranges_from_the_fermi_level": {"−1.5 to 0 eV": 0.44, "−0.3 to 0 eV": 0.27, "0 to 0.3 eV": 0.26, "0 to 1.5 eV": 0.25}, "shares_at_the_fermi_level_percent": {"Pd 4d": 15, "Ag 4d": 11, "Au 5d": 4, "the rest": 70}, "states_at_the_fermi_level_per_eV_per_atom_of_its_element": {"Pd 4d": 0.22, "Ag 4d": 0.042, "Au 5d": 0.065}}, "ground_state": {"method": "r²SCAN", "program": "our DFT code", "energy_above_hull_meV_per_atom": 0, "magnetic_order": "none"}, "notes_on_the_results": {"notes": ["Within 1.5 eV of the Fermi level the density of states, per eV and atom and averaged over about 0.1 eV, is highest (1.78) at the lower end of that range. Within 1.5 eV of the Fermi level it is lowest (0.24) at +0.90 eV.", "The rest of the states lies in shells that aren't named, such as most elements' outer s, or in no orbital, as between the atoms. At the Fermi level it is so large that the named shells are a poor description. Most metals' empty p shells aren't projected on, so their neighbours' counts and shares take in part of that weight."]}, "run_times": {"this_property": ["Our DFT code, r²SCAN single point with density of states (6 atoms, 700 k-points, 3,888-point k-mesh for the density of states): 30 s on 16 vCPUs (AMD EPYC)."]}}